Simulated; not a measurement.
{"formula": "RhSbP", "space_group": "P2_1/c", "property": "elastic stiffness", "method": {"name": "r²SCAN, from the stresses under strains of about 1% with the atoms relaxed, at 0 K", "program": "dft", "known_error": "In our tests of r²SCAN on semiconductors and insulators without moments, the bulk modulus was typically 6% from the measured one (167 crystals), and the shear modulus 4%, mostly too high (57)."}, "notes": ["The constants are the independent ones, in Voigt's notation, with x along a and y in the plane of a and b.", "The first three moduli are a polycrystal's, as Hill's means of Reuss's and Voigt's bounds, and they give the sound speeds and the Debye temperature. The hydrostatic bulk modulus is a single crystal's, in the limit of zero pressure. The minimum conductivity is Cahill's estimate of what vibrations alone would carry in the same solid fully disordered, at high temperature, and isn't the crystal's.", "An elastically stable crystal can still have unstable vibrations.", "The values leave out spin–orbit coupling."], "caution": "The crystal's structure or ground state is in some doubt; see the notes after the results.", "values": {"bulk_modulus_GPa": 143, "shear_modulus_GPa": 91.6, "young_modulus_GPa": 227, "poisson_ratio": 0.24, "elastically_stable": true, "elastic_constants_GPa": {"C11": 269, "C12": 73.9, "C13": 76.4, "C22": 325, "C23": 65.5, "C33": 274, "C44": 82.4, "C55": 75.9, "C66": 104, "C15": 15.7, "C25": -18.2, "C35": -28.0, "C46": -25.8}, "density_g_per_cm3": 7.65, "hydrostatic_bulk_modulus_GPa": 142, "bulk_modulus_bounds_GPa": [142, 144], "shear_modulus_bounds_GPa": [87.2, 96.0], "universal_anisotropy_index": 0.52, "bulk_over_shear_modulus": 1.56, "young_moduli_along_x_y_z_GPa": [228, 293, 234], "linear_compressibilities_along_x_y_z_per_TPa": [2.36, 2.07, 2.6], "longitudinal_sound_speed_km_per_s": 5.89, "transverse_sound_speed_km_per_s": 3.46, "mean_sound_speed_km_per_s": 3.84, "debye_temperature_K": 432, "minimum_lattice_thermal_conductivity_W_per_m_K": 1.0}, "structure": {"cell": {"a": 6.239, "b": 6.199, "c": 6.256, "beta": 113.52}, "sites": [["Rh", "4e", 0.2058, 0.0158, 0.2032], ["Sb", "4e", 0.3421, 0.6237, 0.1402], ["P", "4e", 0.1488, 0.1364, 0.8273]], "relaxed_in": "r²SCAN", "starting_structure": "a calculated one from the Alexandria database"}, "ground_state": {"method": "r²SCAN", "program": "dft", "energy_above_hull_meV_per_atom": 0, "magnetic_order": "none"}, "notes_on_the_results": {"notes": ["The remaining notes are on the crystal's structure and ground state.", "Without spin–orbit coupling, a narrow gap in r²SCAN of a compound of Sb, Te, Hg or Tl can be too wide as well as too narrow."]}, "run_times": {"this_property": ["r²SCAN relaxation in a fixed cell for the elastic constants, 8 runs (12 atoms, 240 k-points): from 22 s to 49 s (both of those: 5 steps) on 16 vCPUs (AMD EPYC), summing to 4.3 min."]}}